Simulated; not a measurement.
{"formula": "CsK2LiCl4", "space_group": "Cmcm", "property": "electric field gradients and quadrupole couplings", "method": {"name": "r²SCAN+rVV10", "program": "dft", "known_error": "In our tests on 74 crystals, 83 quadrupole couplings of various elements lay typically 10% from the measured ones, and within 25% four times in five, though small ones can be far off."}, "notes": ["The gradients are for atoms at rest. Vzz is the tensor's principal value of largest size. A coupling is the size of eQVzz/h, for the isotope's tabulated quadrupole moment Q (Stone, IAEA, INDC(NDS)-0833, 2021). A site's number counts its element's sites in the structure's order.", "The remaining notes are on the crystal's structure and ground state.", "The gap of a halide in r²SCAN+rVV10 is typically 25 to 35% too narrow, by our tests."], "structure": {"cell": {"a": 4.317, "b": 14.953, "c": 14.996}, "sites": [["Cs", "4c", 0, 0.1001, 0.25], ["K", "8f", 0, 0.366, 0.0482], ["Li", "4c", 0, 0.8305, 0.25], ["Cl", "4a", 0, 0, 0], ["Cl", "4c", 0, 0.4123, 0.25], ["Cl", "8f", 0, 0.2626, 0.6264]], "relaxed_in": "r²SCAN+rVV10", "starting_structure": "a calculated one from the Alexandria database"}, "values": {"sites": {"Cs": {"Vzz_1e21_V_per_m2": -3.23, "asymmetry": 0.67, "isotope": "133Cs", "quadrupole_coupling_size_MHz": 0.268, "highest_NQR_line_MHz": 0.055}, "K": {"Vzz_1e21_V_per_m2": 0.42, "asymmetry": 0.77, "isotope": "39K", "quadrupole_coupling_size_MHz": 0.612, "highest_NQR_line_MHz": 0.335}, "Li": {"Vzz_1e21_V_per_m2": -0.038, "asymmetry": 0.68, "isotope": "7Li", "quadrupole_coupling_size_MHz": 0.037, "highest_NQR_line_MHz": 0.02}, "Cl1": {"Vzz_1e21_V_per_m2": 0.99, "asymmetry": 0.32, "Vzz_axis": "at 87° to its shortest bond (to K)", "isotope": "35Cl", "quadrupole_coupling_size_MHz": 1.96, "highest_NQR_line_MHz": 0.996}, "Cl2": {"Vzz_1e21_V_per_m2": 3.54, "asymmetry": 0.34, "Vzz_axis": "along a", "isotope": "35Cl", "quadrupole_coupling_size_MHz": 7.0, "highest_NQR_line_MHz": 3.57}, "Cl3": {"Vzz_1e21_V_per_m2": 1.58, "asymmetry": 0.56, "Vzz_axis": "at 13° to its shortest bond (to Li)", "isotope": "35Cl", "quadrupole_coupling_size_MHz": 3.12, "highest_NQR_line_MHz": 1.64}}}, "ground_state": {"method": "r²SCAN+rVV10", "program": "dft", "energy_above_hull_meV_per_atom": 17, "magnetic_order": "none"}, "notes_on_the_results": {"notes": ["By Löwdin's projections, Cl1's p orbital along the axis of Vzz holds 1.91 electrons, and the two across it 1.93 each on average; Cl2's p orbital along the axis of Vzz holds 1.88 electrons, and the two across it 1.91 each on average; Cl3's p orbital along the axis of Vzz holds 1.91 electrons, and the two across it 1.90 each on average. These counts move charge from anions to cations, so they compare only between sites with like neighbours, and to about 0.03 electron. In our tests an imbalance of under 0.2 electron followed the gradient poorly."]}, "run_times": {"this_property": ["r²SCAN+rVV10 single point with electric field gradients (16 atoms, 80 k-points): 12 s on 16 vCPUs (Intel Xeon).", "r²SCAN+rVV10 single point (16 atoms, 80 k-points): 13 s on 16 vCPUs (Intel Xeon).", "Together these used 6.7 vCPU-minutes."]}}